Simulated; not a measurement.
{"formula": "Cs2KInSb2", "space_group": "Ibam", "property": "refractive index and optical absorption", "method": {"name": "r²SCAN+rVV10 by independent particles, moved to HSE06's gap, without excitons, local fields, phonons or spin–orbit coupling", "program": "dft", "known_error": "In our tests on 54 crystals with direct gaps over 1.2 eV, it missed the refractive index measured below the gap by 3% on average, while Abbe numbers were about a quarter too high, and absorption near the edge was often only half the measured."}, "notes": ["If p, d or f levels of Sb form a band edge, spin–orbit coupling mixes them, which can shrink the spread between polarisations.", "The onsets share the error of HSE06's gap. In our tests on 150 semiconductors to which it gave 1 to 4 eV, HSE06 missed the measured gap by 0.3 eV on average, and was up to about 1 eV too narrow in ionic ones.", "The remaining notes are on the crystal's structure and ground state.", "The gap in r²SCAN+rVV10 is typically 20 to 30% too narrow, by our tests.", "With spin–orbit coupling a gap in r²SCAN+rVV10 is usually too narrow, so it needn't be nearer the real one than the gap without."], "caution": "Some of these results are doubtful; see the notes after them.", "structure": {"cell": {"a": 7.949, "b": 16.769, "c": 7.561}, "sites": [["Cs", "8j", 0.2542, 0.3292, 0], ["K", "4a", 0, 0, 0.25], ["In", "4b", 0.5, 0, 0.25], ["Sb", "8j", 0.1963, 0.5955, 0]], "relaxed_in": "r²SCAN+rVV10", "starting_structure": "a calculated one from the Open Quantum Materials Database"}, "values": {"refractive_index_at_long_wavelengths": 2.73, "electronic_permittivity": 7.44, "refractive_index_at_589_nm": 3.25, "refractive_index_at_589_nm_by_polarisation": {"along a": 3.08, "along b": 3.12, "along c": 3.53}, "birefringence_at_long_wavelengths": 0.17, "birefringence_at_589_nm": 0.443, "abbe_number": null, "onset_of_direct_absorption_at_1_per_μm_eV": 1.67, "onset_above_band_gap_eV": 0.17, "onset_of_direct_absorption_at_10_per_μm_eV": 1.94, "direct_absorption_at_589_nm_per_μm": 9.9, "efficiency_of_an_ideal_solar_cell_0.5_μm_thick_by_direct_absorption_percent": 26.8}, "ground_state": {"method": "r²SCAN+rVV10", "program": "dft", "energy_above_hull_meV_per_atom": 0, "magnetic_order": "none"}, "notes_on_the_results": {"notes": ["Every transition is moved up by 0.24 eV, which makes the least direct gap 1.58 eV, as in HSE06. The band gap in HSE06 is 1.50 eV, and without phonons nothing is absorbed between the two.", "The transition across r²SCAN+rVV10's least direct gap, at Γ, is allowed: its Kane energy 2|p|²/m is 2.24 eV, as a mean over polarisations (6.7 along a, 0.00 along b and 0.00 along c). That is summed over the 2 transitions within about 0.03 eV of the lowest.", "Some polarisation reaches 1 per μm at 1.59 eV, and at 1.72 eV all of them do, a spread of 0.12 eV. By axis, it is first reached at 1.59 eV along a, 1.68 eV along b and 1.72 eV along c.", "Up to 9 eV, the mean ε₂, smoothed by 0.1 eV, has a peak of 13 at 3.3 eV.", "Light of 589 nm lies above the direct gap, so the index there is the real part of a complex one, which we haven't tested and which can change fast with the wavelength. The mean index doesn't rise from 656 nm to 486, where it is 3.42 and 3.29, so it has no Abbe number.", "Sunlight (AM1.5G) offers 29.0 mA/cm² above the band gap of 1.50 eV, of which a film 500 nm thick on a mirror, with no reflection at its front, absorbs 24.3 by direct transitions. With only the radiative loss of a perfect absorber with that gap, a film's efficiency would be 26.8%.", "Spin–orbit coupling, which is left out, narrows the least direct gap by 0.17 eV, and may move the onsets by as much. The absorption at 589 nm could then be much stronger."]}, "run_times": {"this_property": ["HSE06 single point with band energies (12 atoms, 32 k-points, bands at 8 k-points): 39 s on 32 vCPUs (Intel Xeon).", "r²SCAN+rVV10 single point with independent-particle optics (12 atoms, 32 k-points, 154 bands, k·p interpolation between the k-points): 3.5 min on 4 vCPUs (Intel Xeon).", "r²SCAN+rVV10 single point with independent-particle optics (12 atoms, 32 k-points, 1 k-point for the optics, 22 empty bands): 76 s on 4 vCPUs (Intel Xeon).", "Together these used 40 vCPU-minutes."]}}